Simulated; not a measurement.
{"formula": "Mn2Au5", "space_group": "C2/m", "property": "magnetic moments under pressure", "method": {"name": "r²SCAN, from cells of slightly less and more volume with the shape and atoms relaxed, at 0 K", "program": "dft", "known_error": "In our tests of r²SCAN on three strongly magnetic metals, the net moment's fall with pressure was within 12% of the measured one in two of them, but three times too small in YFe₂, and in 29 crystals whose d ln m/d ln V was 1 or more, another meta-GGA found no magnetic order in half, and typically differed by a factor of two in the rest."}, "notes": ["The values leave out spin–orbit coupling.", "The remaining notes are on the crystal's structure and ground state.", "r²SCAN can give a metal moments that are too large, or that the real one lacks, and can choose the wrong order."], "values": {"log_moment_slope_with_log_volume": 0.31, "hydrostatic_bulk_modulus_GPa": 137}, "structure": {"cell": {"a": 9.296, "b": 3.918, "c": 6.54, "beta": 97.92}, "sites": [["Mn", "4i", 0.4246, 0, 0.2836], ["Au", "2a", 0, 0, 0], ["Au", "4i", 0.1359, 0, 0.429], ["Au", "4i", 0.2842, 0, 0.8541]], "relaxed_in": "r²SCAN", "starting_structure": "a measured one from the Crystallography Open Database"}, "ground_state": {"method": "r²SCAN", "program": "dft", "energy_above_hull_meV_per_atom": 7, "magnetic_order": "antiferromagnetic"}, "notes_on_the_results": {"notes": ["With 2% less and more volume (steps of 0.02 in ln V), and the shape and atoms relaxed, in the same magnetic order, the pressure changes by +2.88 and −2.58 GPa, which is a bulk modulus of 137 GPa. Each 1% of volume changes a by 0.37%, b by 0.28% and c by 0.35%, and the angles too.", "The integral of the spin density's size, which is 1.34 μB per atom, changes by −0.64% when squeezed and by +0.61% when stretched, so d ln m/d ln V is 0.31."]}, "run_times": {"this_property": ["r²SCAN relaxation in a fixed cell, 7 runs (7 atoms, 784 k-points, spin-polarised): from 26 s (1 step) to 58 s (3 steps) on 16 vCPUs (AMD EPYC), summing to 5.2 min."]}}